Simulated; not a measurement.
{"formula": "HoMn6Ge6", "space_group": "P6/mmm", "property": "magnetic moments under pressure", "method": {"name": "r²SCAN, from cells of slightly less and more volume with the shape and atoms relaxed, at 0 K", "program": "our DFT code", "known_error": "In our tests of r²SCAN on three strongly magnetic metals, the net moment's fall with pressure was within 12% of the measured one in two of them, but three times too small in YFe₂, and in 29 crystals whose d ln m/d ln V was 1 or more, another meta-GGA found no magnetic order in half, and typically differed by a factor of two in the rest; none of those tests used our PAW files with 4f in the core."}, "notes": ["r²SCAN can give V, Cr or Mn moments that are too large, or that the real metal lacks, and may then make it far too soft. In one test, on ten metals in which a third or more of the atoms were of those elements and had at least 1 μB, three bulk moduli were 24 to 43% below the measured ones, and the rest within 18%.", "The remaining notes are on the crystal's structure and ground state.", "Ho is calculated as trivalent, with its 4f electrons held in the core, so their moment and levels are left out. Its PAW file is pslibrary's, regenerated with an added f projector that was set by agreement with VASP.", "r²SCAN can give a metal moments that are too large, or that the real one lacks, and can choose the wrong order."], "values": {"log_moment_slope_with_log_volume": 1.02, "hydrostatic_bulk_modulus_GPa": 134}, "structure": {"cell": {"a": 5.173, "c": 8.132}, "sites": [["Ho", "1a", 0, 0, 0], ["Mn", "6i", 0.5, 0, 0.2513], ["Ge", "2c", "1/3", "2/3", 0], ["Ge", "2d", "1/3", "2/3", 0.5], ["Ge", "2e", 0, 0, 0.344]], "relaxed_in": "r²SCAN", "starting_structure": "a calculated one from the Materials Project"}, "ground_state": {"method": "r²SCAN", "program": "our DFT code", "energy_above_hull_meV_per_atom": 23, "magnetic_order_without_4f_moments": "antiferromagnetic"}, "notes_on_the_results": {"notes": ["With 2% less and more volume (steps of 0.02 in ln V), and the shape and atoms relaxed, in the same magnetic order, the pressure changes by +2.82 and −2.52 GPa, which is a bulk modulus of 134 GPa. Each 1% of volume changes a by 0.36% and c by 0.29%.", "The integral of the spin density's size, which is 1.30 μB per atom, changes by −1.97% when squeezed and by +2.09% when stretched, so d ln m/d ln V is 1.02."]}, "run_times": {"this_property": ["Our DFT code, r²SCAN relaxation in a fixed cell, 5 runs (26 atoms, 300 k-points, spin-polarised): from 60 s (2 steps) to 88 s (3 steps) on 16 vCPUs (AMD EPYC), summing to 6.0 min."]}}